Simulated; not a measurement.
{"formula": "CeMnAsO", "space_group": "P4/nmm", "property": "magnetic ground state among collinear orders", "method": {"name": "r²SCAN", "program": "dft", "known_error": "On compounds of Ce, Yb and the actinides in our tests, it told rightly whether a magnet has a net moment or is an antiferromagnet in 29 of 41, and gave moments to 30 of 43 that have no magnetic order."}, "notes": ["The moments are spins alone, and a site's is that within a sphere whose radius is about 0.4 of its atom's shortest bond.", "r²SCAN leaves the 4f electron of trivalent Ce at the Fermi level, which can make an insulator a metal. A partly filled 4f shell has several states in r²SCAN, and a calculation can end in one that is up to 0.1 eV per atom above the lowest.", "Beside the open 4f shell of trivalent Ce, Eu or Yb, the gap in r²SCAN usually opens at the 4f levels, and was 4 to 8 times too narrow in our tests on five oxides.", "The moment on Ce is the spin alone, without the orbital moment, which opposes the spin and is usually larger."], "caution": "Some of these results are doubtful; see the notes after them.", "structure": {"origin_choice": 2, "cell": {"a": 4.082, "c": 8.903}, "sites": [["Ce", "2c", 0.25, 0.25, 0.3672], ["Mn", "2a", 0.75, 0.25, 0], ["As", "2c", 0.25, 0.25, 0.8307], ["O", "2b", 0.75, 0.25, 0.5]], "relaxed_in": "r²SCAN", "starting_structure": "a calculated one from the Materials Project"}, "values": {"magnetic_order": "antiferromagnetic", "kind_of_order_is_decided_in_this_method": true, "net_moment_μB_per_formula_unit": 0.0, "site_moments_μB": {"Ce": [0.89, -0.89], "Mn": [3.86, -3.86]}, "list_of_orders": [{"order": "spins opposed in half of the Mn–Mn pairs at 2.84 Å, half of the Ce–Ce pairs at 3.74 Å, half at 7.00 Å and 3/4 of the Ce–Mn pairs at 3.78 Å", "energy_meV_per_magnetic_atom": -170}, {"order": "spins opposed in all of the Mn–Mn pairs at 2.84 Å, none of the Ce–Ce pairs at 3.74 Å, none at 7.00 Å and half of the Ce–Mn pairs at 3.78 Å", "energy_meV_per_magnetic_atom": -164}, {"order": "spins opposed in all of the Mn–Mn pairs at 2.84 Å, none of the Ce–Ce pairs at 3.74 Å, all at 7.00 Å and half of the Ce–Mn pairs at 3.78 Å", "energy_meV_per_magnetic_atom": -163}, {"order": "the ground state's order (spins opposed in all of the Mn–Mn pairs at 2.84 Å, all of the Ce–Ce pairs at 3.74 Å, all at 7.00 Å and half of the Ce–Mn pairs at 3.78 Å)", "energy_meV_per_magnetic_atom": -160}, {"order": "Ce opposed to Mn (spins opposed in none of the Mn–Mn pairs at 2.84 Å, none of the Ce–Ce pairs at 3.74 Å, none at 7.00 Å and all of the Ce–Mn pairs at 3.78 Å) (0.5 μB on Ce)", "energy_meV_per_magnetic_atom": 0}]}, "measured": ["The measured magnetic order of its Ce atoms is antiferromagnetic, C-type for Mn, with Ce's moments ordered too, at 2 K, by neutron diffraction, on a powder (Zhang et al., arXiv:1411.3380, 2014).", "The measured ordered moment of its Ce atoms is 0.81 μB, the upper end of a model-dependent range from 0.75, at 2 K, by neutron diffraction, on a powder (Zhang et al., arXiv:1411.3380, 2014). In Ce the orbital moment opposes the spin and is often the larger, so the measured moment can't be compared with a calculated spin, and any nearness of the two is chance.", "The measured ordered moment of its Mn atoms is 3.32 μB, at 2 K, by neutron diffraction, on a powder (Zhang et al., arXiv:1411.3380, 2014).", "A real order can be non-collinear, or repeat over a longer distance than any of the few arrangements that are calculated.", "An ordered moment that is measured by neutrons includes the orbital part, and in an antiferromagnet is lowered by zero-point fluctuations of the spins, while a calculated one is the spin within a sphere."], "ground_state": {"method": "r²SCAN", "program": "dft", "energy_above_hull_meV_per_atom": 0}, "notes_on_the_results": {"notes": ["By their coarse meshes of k-points, the list's energies can be several meV off.", "Mn spins are opposed in all of the Mn–Mn pairs at 2.89 Å and in none at 4.08 Å. Ce spins are opposed in all of the Ce–Ce pairs at 3.73 Å and in none at 4.08 Å. The spins form alternating (100) layers, 2.0 Å apart.", "This is the lowest state found from 13 collinear starts. The list's distances and energies, per Ce or Mn atom, are from rougher runs with fewer k-points, on the structure relaxed from parallel spins. With the two compared states relaxed and with the full k-points, this state lies 226 meV per Ce or Mn atom below the state that parallel spins led to. The order that is lowest in the list was relaxed too, and ended clearly higher. Some spins of a parallel start turned over by themselves, so there is no relaxed parallel state to compare with. One of the rougher runs did end with its spins parallel (0.4 μB on Ce), at +35 on the list's scale. The list leaves out further states, from −146 up.", "In its magnetic order, a distortion shifts atoms by up to 0.02 Å, which is averaged out in the structure that is given."]}}